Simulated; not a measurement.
{"formula": "RhB", "space_group": "P6_3/mmc", "property": "plasma frequency and Fermi velocity", "method": {"name": "r²SCAN", "program": "The DFT code and BoltzTraP2 26.3.1", "known_error": "In our tests on 28 metals, its plasma frequencies missed the measured ones by 13% in the median and were mostly too high, most of all in the magnets Fe and FeSn, at 1.7 and 2.6 times the measured."}, "notes": ["BoltzTraP2 interpolated the bands from 378 irreducible k-points. The sums over the Fermi surface are at 300 K, without spin–orbit coupling. The plasma frequency is Drude's, unscreened. All electrons are taken to have one mean free path λ, which isn't calculated. Correlations that make electrons heavier are left out."], "caution": "The crystal's structure or ground state is in some doubt; see the notes after the results.", "structure": {"cell": {"a": 3.361, "c": 4.129}, "sites": [["Rh", "2c", "1/3", "2/3", 0.25], ["B", "2a", 0, 0, 0]], "relaxed_in": "r²SCAN", "starting_structure": "a calculated one from the Materials Project"}, "values": {"plasma_frequency_eV": 4.84, "rms_fermi_velocity_1e5_m_per_s": 8.43, "resistivity_times_mean_free_path_1e-16_ohm_m2": 18.2, "lowest_plasma_frequency_eV": 4.62, "highest_plasma_frequency_eV": 5.27, "resistivity_times_mean_free_path_along_best_axis_1e-16_ohm_m2": 13.1, "resistivity_times_mean_free_path_along_worst_axis_1e-16_ohm_m2": 22.7}, "ground_state": {"method": "r²SCAN", "program": "dft", "energy_above_hull_meV_per_atom": 0, "magnetic_order": "none"}, "notes_on_the_results": {"notes": ["The plasma frequency is 4.62 eV in the ab plane and 5.27 along c, with a root mean square of 4.84.", "The resistivity times λ is 22.7 × 10⁻¹⁶ Ω m² in the ab plane and 13.1 along c, with a harmonic mean of 18.2.", "The remaining notes are on the crystal's structure and ground state.", "Learned potentials relaxed some other structures of this formula and put them higher, and DFT didn't calculate them, so one may still be lower."]}, "run_times": {"this_property": ["r²SCAN single point with band energies, 3 runs (4 atoms, 1,440 k-points): from 4 s (bands at 144 k-points) to 6 s (bands at 320 k-points) on 4 vCPUs (Intel Xeon), summing to 15 s.", "BoltzTraP2, band interpolation and Boltzmann transport, 2 runs (4 atoms, 2 bands): 6 s (144 irreducible k-points) and 6 s (378 irreducible k-points) on 4 vCPUs (AMD EPYC).", "Together these used 1.8 vCPU-minutes."]}}